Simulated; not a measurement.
{"material": "amorphous Al₆₈Si₃₂ oxide", "family": "silicate, aluminate and oxynitride glasses", "design": {"Al": 68, "Mg": 0, "Sr": 0, "La": 0, "Y": 0, "Sc": 0, "Ta": 0, "Ti": 0, "nitrogen": 0}, "nominal_atomic_percent": {"Al": 25.56, "Si": 12.03, "O": 62.41}, "method": "A learned potential (a NEP fitted to r²SCAN) cooled 16 melts of about 399 atoms from 3520 K at 7 K/ps in LAMMPS. Anions were kept from pairing in the melts, and any percentage of N in the name is of the anions. The densities and neighbours are the potential's, at 300 K, over the 16 that stayed amorphous. The mean coordination counts the anions around a cation, which lie within 2.4 Å of Al and 2.1 Å of Si. The neighbours are counted in the same way. The rest are means over small cells, which the potential quenched faster. r²SCAN in the DFT code relaxed the atoms without spin, in a cell whose volume the potential had set, and HSE06 was run on the result. A gap lies between a cell's highest filled and lowest empty levels at Γ, so tail and defect states count. The formation energy is from the elements' crystals and O₂ and N₂ molecules, with no correction. The quench is many orders of magnitude faster than any real melt's, and the glass has no hydrogen or pores, so a deposited film may be denser or lighter. This composition may crystallise or unmix when it is really melted.", "check_against_measurements": {"summary": "This method's density was compared with 56 measurements on bulk silicate, aluminate and oxynitride glasses, of which 23 were new after the potential's last refit. It was 4% low on average and 11% low at worst, in the only glass with Ta, and a change between two glasses was off by 3.7% (root mean square). Only one glass had Ti, and every one with nitrogen also had Mg, Sr, Sc, Y or La. The number density is the same quantity over the known mean mass, so it has the same errors. No deposited film was compared, and nor was any gap, formation energy or coordination number.", "properties": {"density": {"bar": "met", "least_change_taken_as_resolved": "8%"}, "number density": {"bar": "met", "least_change_taken_as_resolved": "8%"}}}, "density_g_per_cm3": {"mean": 2.676, "standard_error": 0.014}, "atoms_per_nm3": {"mean": 79.549, "standard_error": 0.415}, "mean_coordination": {"mean": 4.282, "standard_error": 0.012}, "formation_energy_ev_per_atom": {"mean": -3.031, "standard_error": 0.005}, "r2scan_gap_ev": {"mean": 4.306, "standard_error": 0.077}, "hse06_gap_ev": {"mean": 5.411, "standard_error": 0.081}, "each_glass_density_g_per_cm3": [2.591, 2.736, 2.566, 2.729, 2.658, 2.722, 2.626, 2.671, 2.641, 2.642, 2.708, 2.716, 2.726, 2.722, 2.741, 2.627], "neighbours": {"Al": {"O": {"number": 4.411, "distance_angstrom": 1.823}}, "Si": {"O": {"number": 4.008, "distance_angstrom": 1.633}}}, "small_cells": {"asked": 6, "relaxed": 6, "with_hse06": 6, "whose_relaxation_ended_early": 0, "with_crystalline_order": 0}, "run_times": ["a learned potential's quench at 7 K/ps in LAMMPS, 4 melts to a run, 4 runs (399 atoms): 4,864 to 4,922 s each on 4 vCPUs (Intel Xeon).", "a learned potential's quench of 6 small cells in LAMMPS (80 atoms): 203 s on 4 vCPUs (Intel Xeon).", "r²SCAN relaxation, 6 runs (77 to 80 atoms): 11 to 31 s each on 16 vCPUs (AMD EPYC, Intel Xeon).", "r²SCAN single point, 6 runs (77 to 80 atoms): 5 to 6 s each on 16 vCPUs (AMD EPYC, Intel Xeon).", "HSE06 single point, 6 runs (77 to 80 atoms): 12 to 19 s each on 16 vCPUs (AMD EPYC)."]}